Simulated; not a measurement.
{"formula": "KLi2Bi3Se6", "space_group": "C2/m", "property": "Bader charges", "method": {"name": "r²SCAN+rVV10, with Bader's analysis of the density", "program": "our DFT code", "known_error": "In our tests on over 100 crystals, our DFT code's and VASP's mean charges of an element differed by 0.01 e in the median, and by about 0.3 e at most, in perchlorates, where our DFT code's match a calculation with all the electrons."}, "notes": ["Sites are numbered by element in the order of the structure's list, and are given only where an element's atoms differ by 0.05 e or more.", "A Bader charge is not an oxidation state: in a salt it's usually smaller, and in an alloy it also counts how the atoms share the space.", "Our own script averages the atoms' charges, and gives any maximum of the density on a bond between two like atoms of a non-metal or metalloid to those atoms.", "The values leave out spin–orbit coupling.", "The remaining notes are on the crystal's structure and ground state.", "Without spin–orbit coupling, the gap in r²SCAN+rVV10 of a compound of Pb, Bi or Po can be far wider than the real one, as it is in PbTe and Bi₂Te₃.", "With spin–orbit coupling a gap in r²SCAN+rVV10 is usually too narrow, so it needn't be nearer the real one than the gap without."], "structure": {"cell": {"a": 18.044, "b": 4.182, "c": 8.623, "beta": 102.98}, "sites": [["K", "2a", 0, 0, 0], ["Li", "4i", 0.3345, 0, 0.6975], ["Bi", "2c", 0, 0, 0.5], ["Bi", "4i", 0.3336, 0, 0.1713], ["Se", "4i", 0.1699, 0, 0.5992], ["Se", "4i", 0.1758, 0, 0.0979], ["Se", "4i", 0.4876, 0, 0.726]], "relaxed_in": "r²SCAN+rVV10", "starting_structure": "a calculated one from the Alexandria database"}, "values": {"mean_charges_e": {"K": 0.77, "Li": 0.91, "Bi": 1.17, "Se": -1.01}, "charges_of_unlike_sites_e": {"Se1": -0.94, "Se2": -1.05, "Se3": -1.06}, "mean_basin_volumes_Å3": {"K": 18.9, "Li": 4.4, "Bi": 24.0, "Se": 36.2}}, "ground_state": {"method": "r²SCAN+rVV10", "program": "our DFT code", "energy_above_hull_meV_per_atom": 32, "magnetic_order": "none"}, "run_times": {"this_property": ["Our DFT code, r²SCAN+rVV10 single point with Bader charges (12 atoms, 144 k-points): 15 s on 16 vCPUs (Intel Xeon)."]}}